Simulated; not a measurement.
{"formula": "Ga2GeO5", "space_group": "Cmcm", "property": "point defect", "of": {"defect": "Sb on Ge's site"}, "method": {"name": "HSE06 supercell at one k-point, with the atoms held where r²SCAN left them after a search in PBEsol, and corrected for its size", "program": "VASP 6.6.1, with our DFT code for the band gap and the permittivities, and pydefect 0.10.1 for the correction"}, "notes": ["Charges from +1 to −1 were calculated, in a supercell of 80 atoms whose images lie 9.6 Å apart. There, at one mean-value k-point, away from Γ, VASP relaxed eleven defect structures with PBEsol, and then, with r²SCAN, the best at each charge that the defect held. A relaxation stops, often at its first step in the second functional, once it is predicted to gain under 4 meV more in the first or 8 meV in the second, and that gain is counted. One that runs out of steps may have up to 50 meV left. The size correction (after Kumagai and Oba) uses a static permittivity of 10 to 36 by axis.", "Only the nearest neighbours are listed, so longer bonds may be left out.", "The remaining notes are on the crystal's structure and ground state.", "The gap in r²SCAN is typically 20 to 30% too narrow, by our tests."], "caution": "Some of these results are doubtful; see the notes after them.", "structure": {"cell": {"a": 3.65, "b": 9.767, "c": 9.594}, "sites": [["Ga", "8f", 0, 0.133, 0.0678], ["Ge", "4c", 0, 0.8149, 0.25], ["O", "4c", 0, 0.2566, 0.25], ["O", "8f", 0, 0.0549, 0.6157], ["O", "8f", 0, 0.3112, 0.589]], "relaxed_in": "r²SCAN", "starting_structure": "a calculated one from the Alexandria database"}, "values": {"host_band_gap_eV": 4.55, "stable_charges": [1, -1], "transition_levels": [{"charges": "+1/-1", "above_valence_band_eV": 4.36, "below_conduction_band_eV": 0.18}]}, "ground_state": {"method": "r²SCAN", "program": "our DFT code", "energy_above_hull_meV_per_atom": 56, "magnetic_order": "none"}, "notes_on_the_results": {"notes": ["VASP then ran HSE06 on four of the defect's structures and on the perfect cell, with the atoms held. Those are the states that were stable in r²SCAN or might become so, and the hybrid hasn't tested any other charge. The valence-band top is the perfect cell's highest level, moved by r²SCAN's step from its k-point to the true top, and the gap of 4.5 eV is HSE06's by our DFT code.", "As the Fermi level rises through the gap, the defect's charge goes from +1 to −1. (+1/−1) lies 4.36 eV above the valence-band top and 0.18 eV below the conduction-band bottom. It takes more than one electron at once (negative U), and there the charge 0 lies 0.17 eV higher by a hydrogen-like estimate.", "Counting from the valence-band top, the study from r²SCAN's energies, in the same gap, has (+1/−1) at 4.25 eV.", "At a charge of +1, it has 6 O at 1.90 to 2.02 Å, where Ge had 6 O at 1.81 to 1.98 Å. At a charge of −1, it has 5 O at 1.98 to 2.30 Å, where Ge had 6 O at 1.81 to 1.98 Å (of which 1 O is now 2.50 Å away), and lies 0.4 Å off the site.", "HSE06 often makes so wide a gap too narrow, by a few tenths of an eV or, in the widest, by over 2 eV, so levels may lie further from one edge or both than is given, and one just inside the true gap may be missed."], "on_the_method": {"known_error": "Twenty donors' levels were 0.13 eV from measured ones on average, but the eight deeper than 0.1 eV were 0.3 off and the worst 1.2."}}, "run_times": {"this_property": ["Our DFT code, r²SCAN single point (16 atoms, 81 k-points): 7 s on 4 vCPUs (AMD EPYC).", "Our DFT code, HSE06 single point with band energies (16 atoms, 30 k-points, bands at 3 k-points): 43 s on 16 vCPUs (AMD EPYC).", "Our DFT code, r²SCAN single point with band energies (16 atoms, 108 k-points, bands at 4 k-points): 9 s on 4 vCPUs (AMD EPYC).", "Our DFT code, r²SCAN DFPT Γ-point phonons, permittivity and Born charges with their ground state (16 atoms, 81 k-points, further k-points of its own for the field's response): 37 s on 16 vCPUs (AMD EPYC).", "pydefect, finite-size charge corrections, 18 runs: 2 to 5 s each on 4 vCPUs (AMD EPYC), summing to 61 s.", "Its runs, timed or not, include those on the perfect crystal, and the semilocal search for the defect's structures."]}}